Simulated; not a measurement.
{"formula": "B4C", "space_group": "Cm", "property": "sound speeds, the Debye temperature, and rough estimates of the thermal conductivity", "method": {"name": "Christoffel's equation for sound, starting from the crystal as relaxed in revPBE+D3", "program": "dft", "run_in": "revPBE+D3", "by_quantity": ["Debye temperature, longitudinal speed of sound, transverse speed of sound: revPBE+D3, from the elastic constants"], "in_general": "The elastic constants, from strained cells in the ground state's own method, give the speeds and the Debye temperature. Cahill's model gives the conductivity of a glass, and Slack's formula a rough one for the crystal, with no scattering calculated and the anharmonicity guessed from Poisson's ratio. In our test on 51 measured crystals, with r²SCAN's elastic constants, Slack's was typically off by a factor of 2.6, either way. The ground state's own program gives the stresses. Our own scripts fit the elastic constants to them, and apply the published formulas.", "caveats": ["Real boron carbide has mostly B₁₁C icosahedra and C–B–C chains, and is rhombohedral because the C takes different places in different icosahedra. In this ordered monoclinic model it always takes the same."]}, "values": {"longitudinal_sound_speed_of_a_polycrystal_in_km/s": 14.08, "shear_sound_speed_of_a_polycrystal_in_km/s": 8.85, "Debye_mean_of_the_sound_speeds_in_km/s": 9.7, "highest_sound_speed_in_any_direction_in_km/s": 15.09, "lowest_sound_speed_in_any_direction_in_km/s": 7.74, "acoustic_impedance_of_a_polycrystal_in_MRayl": 36.4, "Debye_temperature_from_the_elastic_constants_in_K": 1503, "least_lattice_thermal_conductivity_at_300_K_by_Cahill's_model_in_W/(m_K)": 1.88, "lattice_thermal_conductivity_at_300_K_by_Slack's_formula_in_W/(m_K)": 93.0}, "structure": {"cell": {"a": 8.7, "b": 5.561, "c": 5.01, "beta": 118.68}, "sites": [["B", "2a", 0, 0, 0], ["B", "2a", 0.1846, 0, 0.6572], ["B", "2a", 0.3828, 0, 0.6311], ["B", "2a", 0.6934, 0, 0.807], ["B", "4b", 0.0243, 0.1626, 0.3248], ["B", "4b", 0.1324, 0.2571, 0.1181], ["B", "4b", 0.2505, 0.2546, 0.5141], ["B", "4b", 0.3566, 0.1612, 0.3031], ["C", "2a", 0.1968, 0, 0.9939], ["C", "2a", 0.5713, 0, 0.9232], ["C", "2a", 0.8189, 0, 0.7001]], "relaxed_in": "revPBE+D3", "starting_structure": "a calculated one from the Materials Project"}, "notes_on_the_results": {"notes": ["Sound, from the elastic constants by the DFT code's revPBE+D3: in a polycrystal 14.08 km/s lengthwise and 8.85 in shear, from a bulk modulus of 243 GPa, a shear modulus of 203 GPa and a density of 2.59 g/cm³. Its acoustic impedance is 36.4 MRayl.", "The three waves' speeds in km/s are 14.03, 8.61 and 8.60 along a; 14.60, 9.54 and 7.85 along b; 13.91, 9.76 and 8.08 along c. Over all directions they range from 7.74 to 15.09.", "Debye temperature: 1503 K, from a mean speed of 9.70 km/s, which is over the single crystal's directions and weights the slowest waves most.", "Cahill's model gives 1.88 W/(m K) at 300 K for the conductivity that its lattice would have as a glass, which is roughly the least that it could have.", "Slack's formula gives 93 W/(m K) at 300 K, for 15 atoms in the primitive cell and a Grüneisen parameter of 1.19, which is only guessed from Poisson's ratio, 0.17. No scattering of phonons was calculated."]}, "run_times": {"this_calculation": ["revPBE+D3 relaxation in a fixed cell for the elastic constants, 9 runs (15 atoms, 180 k-points): from 6 s to 25 s (both of those: 5 steps) on 16 vCPUs, summing to 1.7 min."]}}